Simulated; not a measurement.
{"formula": "SiSe2", "space_group": "P2_1/c", "property": "electronic permittivity and Born charges", "method": {"name": "HSE06 perturbation theory, with the ions held, on the structure from r²SCAN+rVV10", "program": "dft", "known_error": "In our tests of HSE06 on 19 crystals without moments, the electronic permittivity was typically 2% from the measured one, and at worst 35% too low."}, "notes": ["The indices and the reflectance, at normal incidence, hold well below the gap and above the vibrations, and the polarisability is by Clausius and Mossotti's relation. A single permittivity is a mean over directions, and the single index and the reflectance follow from the mean electronic permittivity. The principal indices are listed lowest first, and the birefringence is their spread.", "Tensors have x along a and y in the plane of a and b, and a Born tensor is that of the atom at its site's listed position, with a row for each direction of the field. An element's sites are numbered in the structure's order.", "The structure's stability wasn't tested in HSE06.", "The remaining notes are on the crystal's structure and ground state.", "A crystal with this formula and space group has been made, but this one began from another, predicted structure, and needn't have the same arrangement of atoms.", "The gap in r²SCAN+rVV10 is typically 20 to 30% too narrow, by our tests."], "caution": "Some of these results are doubtful; see the notes after them.", "values": {"electronic_permittivity": 5.13, "refractive_index": 2.26, "principal_refractive_indices": [2.091, 2.306, 2.386], "birefringence": 0.295, "reflectance_below_the_gap": 0.15, "electronic_polarisability_Å3_per_formula_unit": 11.0, "electronic_permittivity_tensor": [[4.37, 0, -0.04], [0, 5.32, 0], [-0.04, 0, 5.69]], "born_charges_e": [{"site": "Si", "mean": 2.29, "tensor": [[1.36, 0.64, -0.01], [0.86, 2.75, 0.87], [-0.01, -0.55, 2.77]]}, {"site": "Se1", "mean": -1.02, "tensor": [[-0.84, 0.25, -0.18], [0.38, -1.39, 0.43], [-0.2, 0.09, -0.83]]}, {"site": "Se2", "mean": -1.27, "tensor": [[-0.52, 0.3, 0.19], [0.26, -1.36, -0.53], [0.22, -0.54, -1.94]]}]}, "structure": {"cell": {"a": 6.453, "b": 8.231, "c": 6.161, "beta": 102.83}, "sites": [["Si", "4e", 0.1232, 0.1351, 0.1182], ["Se", "4e", 0.236, 0.6093, 0.509], ["Se", "4e", 0.2567, 0.1354, 0.4944]], "relaxed_in": "r²SCAN+rVV10", "starting_structure": "a guess, made by putting other elements into another crystal's structure, and relaxing or resizing it with learned potentials"}, "ground_state": {"method": "r²SCAN+rVV10", "program": "dft", "energy_above_hull_meV_per_atom": 0, "magnetic_order": "none"}, "notes_on_the_results": {"notes": ["Those differ slightly, which adds to the error of any difference between the runs, and can by itself fail a check.", "The field's k-mesh was a little too coarse. So HSE06's response is corrected by two thirds of the change that r²SCAN shows from that mesh to a converged one, since HSE06's electronic permittivity changed by about that share in our tests. Uncorrected, the mean electronic permittivity is 4.99.", "Light that passes straight through the layers has indices of 2.306 and 2.373, which differ by 0.067."]}, "run_times": {"this_property": ["HSE06 single point (12 atoms, 16 k-points): 12 s on 16 vCPUs (AMD EPYC).", "HSE06 DFPT permittivity and Born charges with their ground state (12 atoms, 16 k-points): 17 min on 16 vCPUs (AMD EPYC).", "r²SCAN DFPT permittivity and Born charges with their ground state (12 atoms, 16 k-points): 66 s on 16 vCPUs (AMD EPYC).", "r²SCAN DFPT permittivity and Born charges with their ground state (12 atoms, 60 k-points, further k-points of its own for the field's response): 44 s on 16 vCPUs (AMD EPYC).", "Together these used 5.1 vCPU-hours."]}}